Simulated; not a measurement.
{"formula": "Ag3TeS4", "space_group": "Pmn2_1", "property": "Bader charges", "method": {"name": "r²SCAN+rVV10, with Bader's analysis of the density", "program": "our DFT code", "known_error": "In our tests on over 100 crystals, our DFT code's and VASP's mean charges of an element differed by 0.01 e in the median, and by about 0.3 e at most, in perchlorates, where our DFT code's match a calculation with all the electrons."}, "notes": ["A Bader charge is not an oxidation state: in a salt it's usually smaller, and in an alloy it also counts how the atoms share the space.", "Our own script averages the atoms' charges, and gives any maximum of the density on a bond between two like atoms of a non-metal or metalloid to those atoms.", "Electrons between the atoms, as in an electride, count as an atom's unless the density has a maximum there.", "The values leave out spin–orbit coupling."], "values": {"mean_charges_e": {"Ag": 0.46, "Te": 1.2, "S": -0.64}, "mean_basin_volumes_Å3": {"Ag": 21.3, "Te": 23.5, "S": 25.0}}, "structure": {"cell": {"a": 8.79, "b": 6.57, "c": 6.486}, "sites": [["Ag", "2a", 0, 0.1211, 0], ["Ag", "4b", 0.2456, 0.3173, 0.496], ["Te", "2a", 0, 0.7879, 0.5306], ["S", "2a", 0, 0.1458, 0.6118], ["S", "2a", 0, 0.7749, 0.1607], ["S", "4b", 0.2284, 0.3087, 0.1098]], "relaxed_in": "r²SCAN+rVV10", "starting_structure": "a calculated one from the Alexandria database"}, "ground_state": {"method": "r²SCAN+rVV10", "program": "our DFT code", "energy_above_hull_meV_per_atom": 132, "magnetic_order": "none"}, "run_times": {"this_property": ["Our DFT code, r²SCAN+rVV10 single point with Bader charges (16 atoms, 240 k-points): 22 s on 16 vCPUs (AMD EPYC)."]}}